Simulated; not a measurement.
{"formula": "FeCr2V3(PO4)6", "space_group": "P1", "property": "electric field gradients and quadrupole couplings", "method": {"name": "r²SCAN+U (U = 2.5 eV on Fe, 1 eV on Cr and 1 eV on V)", "program": "dft", "known_error": "In our tests on 74 crystals, none a known magnet or with a U, 83 quadrupole couplings lay typically 10% from the measured ones, but small ones can be far off, and in four salts with nearly degenerate d orbitals Fe's Mössbauer splittings were mostly 1.6 to 3 times too large."}, "notes": ["The gradients are for atoms at rest. Vzz is the tensor's principal value of largest size. A coupling is the size of eQVzz/h, for the isotope's tabulated quadrupole moment Q (Stone, IAEA, INDC(NDS)-0833, 2021). A site's number counts its element's sites in the structure's order.", "The gradients are those of the magnetic state, whose order, uneven filling of the orbitals or slight distortion can give a site a gradient or an asymmetry that the structure's symmetry forbids. Where it makes a site's atoms differ, the largest is given. An NQR line leaves out the hyperfine field of that order, which would split it.", "The remaining notes are on the crystal's structure and ground state.", "In our tests on oxides, the gap in r²SCAN with a U missed measured ones by 0.5 eV on average, and was about as often too wide as too narrow.", "r²SCAN+U can choose the wrong magnetic order, or give one to a crystal that really has none.", "With a U, an order of the d orbitals can distort a crystal far more than it really does."], "caution": "Some of these results are doubtful; see the notes after them.", "structure": {"cell": {"a": 8.28, "b": 8.291, "c": 8.34, "alpha": 61.88, "beta": 62, "gamma": 62.04}, "sites": [["Fe", "1a", 0, 0, 0], ["Cr", "1a", 0.1467, 0.1449, 0.1445], ["Cr", "1a", 0.6467, 0.6458, 0.6468], ["V", "1a", 0.2877, 0.2892, 0.2865], ["V", "1a", 0.5024, 0.5043, 0.5065], ["V", "1a", 0.7906, 0.7849, 0.7871], ["P", "1a", 0.1006, 0.6925, 0.3943], ["P", "1a", 0.1935, 0.5987, 0.8963], ["P", "1a", 0.3961, 0.0999, 0.6944], ["P", "1a", 0.5996, 0.8952, 0.1936], ["P", "1a", 0.6939, 0.3939, 0.101], ["P", "1a", 0.8965, 0.1919, 0.5988], ["O", "1a", 0.0403, 0.6438, 0.8183], ["O", "1a", 0.0504, 0.2084, 0.3941], ["O", "1a", 0.0869, 0.8972, 0.2414], ["O", "1a", 0.1432, 0.5385, 0.3189], ["O", "1a", 0.1509, 0.7516, 0.9726], ["O", "1a", 0.2064, 0.3933, 0.048], ["O", "1a", 0.2427, 0.0834, 0.8994], ["O", "1a", 0.2537, 0.6484, 0.472], ["O", "1a", 0.3235, 0.1426, 0.54], ["O", "1a", 0.3936, 0.0488, 0.2099], ["O", "1a", 0.3989, 0.5848, 0.7443], ["O", "1a", 0.4712, 0.2537, 0.6554], ["O", "1a", 0.5383, 0.3224, 0.1375], ["O", "1a", 0.551, 0.8934, 0.7101], ["O", "1a", 0.5833, 0.7407, 0.3993], ["O", "1a", 0.6447, 0.822, 0.0392], ["O", "1a", 0.6507, 0.4679, 0.2542], ["O", "1a", 0.7104, 0.5488, 0.8946], ["O", "1a", 0.7427, 0.3972, 0.5845], ["O", "1a", 0.7524, 0.9705, 0.1565], ["O", "1a", 0.8236, 0.0365, 0.6393], ["O", "1a", 0.8953, 0.7057, 0.5476], ["O", "1a", 0.8998, 0.2405, 0.0835], ["O", "1a", 0.9717, 0.1492, 0.7525]], "relaxed_in": "r²SCAN+U (U = 2.5 eV on Fe, 1 eV on Cr and 1 eV on V)", "starting_structure": "a calculated one from the Materials Project"}, "values": {"sites": {"Fe": {"Vzz_1e21_V_per_m2": 2.3, "asymmetry": 0.21}, "Cr1": {"Vzz_1e21_V_per_m2": -1.24, "asymmetry": 0.59, "isotope": "53Cr", "quadrupole_coupling_size_MHz": 4.5, "highest_NQR_line_MHz": 2.38}, "Cr2": {"Vzz_1e21_V_per_m2": -1.5, "asymmetry": 0.34, "isotope": "53Cr", "quadrupole_coupling_size_MHz": 5.43, "highest_NQR_line_MHz": 2.77}, "V1": {"Vzz_1e21_V_per_m2": -6.96, "asymmetry": 0.98, "isotope": "51V", "quadrupole_coupling_size_MHz": 8.75, "highest_NQR_line_MHz": 1.68}, "V2": {"Vzz_1e21_V_per_m2": -7.01, "asymmetry": 0.96, "Vzz_axis": "at 76° to its shortest bond (to O)", "isotope": "51V", "quadrupole_coupling_size_MHz": 8.82, "highest_NQR_line_MHz": 1.7}, "V3": {"Vzz_1e21_V_per_m2": -6.78, "asymmetry": 1.0, "isotope": "51V", "quadrupole_coupling_size_MHz": 8.53, "highest_NQR_line_MHz": 1.63}, "P1": {"Vzz_1e21_V_per_m2": 2.52, "asymmetry": 0.45}, "P2": {"Vzz_1e21_V_per_m2": 2.47, "asymmetry": 0.46}, "P3": {"Vzz_1e21_V_per_m2": 2.77, "asymmetry": 0.71}, "P4": {"Vzz_1e21_V_per_m2": 2.73, "asymmetry": 0.69}, "P5": {"Vzz_1e21_V_per_m2": 2.85, "asymmetry": 0.63}, "P6": {"Vzz_1e21_V_per_m2": 2.55, "asymmetry": 0.53}, "O1": {"Vzz_1e21_V_per_m2": 9.86, "asymmetry": 0.13, "isotope": "17O", "quadrupole_coupling_size_MHz": 6.1, "highest_NQR_line_MHz": 1.83}, "O2": {"Vzz_1e21_V_per_m2": 10.4, "asymmetry": 0.68, "isotope": "17O", "quadrupole_coupling_size_MHz": 6.42, "highest_NQR_line_MHz": 1.79}, "O3": {"Vzz_1e21_V_per_m2": 10.8, "asymmetry": 0.7, "isotope": "17O", "quadrupole_coupling_size_MHz": 6.66, "highest_NQR_line_MHz": 1.85}, "O4": {"Vzz_1e21_V_per_m2": 9.9, "asymmetry": 0.13, "isotope": "17O", "quadrupole_coupling_size_MHz": 6.13, "highest_NQR_line_MHz": 1.83}, "O5": {"Vzz_1e21_V_per_m2": 10.2, "asymmetry": 0.11, "isotope": "17O", "quadrupole_coupling_size_MHz": 6.34, "highest_NQR_line_MHz": 1.9}, "O6": {"Vzz_1e21_V_per_m2": 10.7, "asymmetry": 0.71, "isotope": "17O", "quadrupole_coupling_size_MHz": 6.63, "highest_NQR_line_MHz": 1.84}, "O7": {"Vzz_1e21_V_per_m2": 10.8, "asymmetry": 0.72, "isotope": "17O", "quadrupole_coupling_size_MHz": 6.67, "highest_NQR_line_MHz": 1.85}, "O8": {"Vzz_1e21_V_per_m2": 9.88, "asymmetry": 0.12, "isotope": "17O", "quadrupole_coupling_size_MHz": 6.12, "highest_NQR_line_MHz": 1.83}, "O9": {"Vzz_1e21_V_per_m2": 10.2, "asymmetry": 0.16, "isotope": "17O", "quadrupole_coupling_size_MHz": 6.31, "highest_NQR_line_MHz": 1.88}, "O10": {"Vzz_1e21_V_per_m2": 10.4, "asymmetry": 0.72, "isotope": "17O", "quadrupole_coupling_size_MHz": 6.46, "highest_NQR_line_MHz": 1.79}, "O11": {"Vzz_1e21_V_per_m2": 10.7, "asymmetry": 0.71, "isotope": "17O", "quadrupole_coupling_size_MHz": 6.64, "highest_NQR_line_MHz": 1.84}, "O12": {"Vzz_1e21_V_per_m2": 9.88, "asymmetry": 0.17, "isotope": "17O", "quadrupole_coupling_size_MHz": 6.12, "highest_NQR_line_MHz": 1.82}, "O13": {"Vzz_1e21_V_per_m2": 9.97, "asymmetry": 0.15, "isotope": "17O", "quadrupole_coupling_size_MHz": 6.17, "highest_NQR_line_MHz": 1.84}, "O14": {"Vzz_1e21_V_per_m2": 10.6, "asymmetry": 0.71, "isotope": "17O", "quadrupole_coupling_size_MHz": 6.56, "highest_NQR_line_MHz": 1.82}, "O15": {"Vzz_1e21_V_per_m2": 10.4, "asymmetry": 0.69, "isotope": "17O", "quadrupole_coupling_size_MHz": 6.45, "highest_NQR_line_MHz": 1.8}, "O16": {"Vzz_1e21_V_per_m2": 10.2, "asymmetry": 0.15, "isotope": "17O", "quadrupole_coupling_size_MHz": 6.3, "highest_NQR_line_MHz": 1.88}, "O17": {"Vzz_1e21_V_per_m2": 10.1, "asymmetry": 0.15, "isotope": "17O", "quadrupole_coupling_size_MHz": 6.26, "highest_NQR_line_MHz": 1.87}, "O18": {"Vzz_1e21_V_per_m2": 10.5, "asymmetry": 0.7, "isotope": "17O", "quadrupole_coupling_size_MHz": 6.51, "highest_NQR_line_MHz": 1.81}, "O19": {"Vzz_1e21_V_per_m2": 10.6, "asymmetry": 0.69, "isotope": "17O", "quadrupole_coupling_size_MHz": 6.57, "highest_NQR_line_MHz": 1.83}, "O20": {"Vzz_1e21_V_per_m2": 10.1, "asymmetry": 0.11, "isotope": "17O", "quadrupole_coupling_size_MHz": 6.26, "highest_NQR_line_MHz": 1.87}, "O21": {"Vzz_1e21_V_per_m2": 10.0, "asymmetry": 0.15, "isotope": "17O", "quadrupole_coupling_size_MHz": 6.19, "highest_NQR_line_MHz": 1.85}, "O22": {"Vzz_1e21_V_per_m2": 10.8, "asymmetry": 0.71, "isotope": "17O", "quadrupole_coupling_size_MHz": 6.71, "highest_NQR_line_MHz": 1.86}, "O23": {"Vzz_1e21_V_per_m2": 10.7, "asymmetry": 0.73, "isotope": "17O", "quadrupole_coupling_size_MHz": 6.64, "highest_NQR_line_MHz": 1.83}, "O24": {"Vzz_1e21_V_per_m2": 10.3, "asymmetry": 0.1, "isotope": "17O", "quadrupole_coupling_size_MHz": 6.35, "highest_NQR_line_MHz": 1.9}}}, "ground_state": {"method": "r²SCAN+U", "program": "dft", "energy_above_hull_meV_per_atom": 56, "magnetic_order": "ferrimagnetic", "kind_of_order_is_decided_in_this_method": false}, "notes_on_the_results": {"notes": ["By Löwdin's projections, V1's d orbitals hold 3.18 electrons, and dxy + dx²−y² − (dxz + dyz)/2 − dz² is −0.54, with z along the axis of Vzz; V2's d orbitals hold 3.18 electrons, and dxy + dx²−y² − (dxz + dyz)/2 − dz² is −0.54, with z along the axis of Vzz; V3's d orbitals hold 3.18 electrons, and dxy + dx²−y² − (dxz + dyz)/2 − dz² is −0.54, with z along the axis of Vzz. These counts move charge from anions to cations, so they compare only between sites with like neighbours, and to about 0.03 electron. A positive imbalance makes Vzz more positive, but uneven p orbitals, which aren't counted, often outweigh it.", "Where the asymmetry is near 1, Vzz's sign and axis say little.", "The remaining notes are on the crystal's structure and ground state.", "The crystal's structure is within 0.1 Å of space group R3.", "The crystal's relaxation began in space group R3 with 36 atoms in the primitive cell, and didn't keep that symmetry.", "The magnetic order is undecided, since the lowest states are too close to rank with confidence.", "The electrons with a U may settle in several states, and this is the lowest that a search found in this cell."]}, "run_times": {"this_property": ["r²SCAN+U single point with electric field gradients (36 atoms, 144 k-points, spin-polarised): 3.2 min on 16 vCPUs (AMD EPYC).", "r²SCAN+U single point (36 atoms, 144 k-points, spin-polarised): 4.2 min on 16 vCPUs (AMD EPYC).", "Together these used 2.0 vCPU-hours."]}}